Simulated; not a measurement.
{"formula": "Fe5Sn(PO4)6", "space_group": "R3", "property": "Bader charges", "method": {"name": "r²SCAN+U (U = 2.5 eV on Fe), with Bader's analysis of the density", "program": "our DFT code", "known_error": "In our tests on over 100 crystals, our DFT code's and VASP's mean charges of an element differed by 0.01 e in the median, and by about 0.3 e at most, in perchlorates, where our DFT code's match a calculation with all the electrons."}, "notes": ["Sites are numbered by element in the order of the structure's list, and are given only where an element's atoms differ by 0.05 e or more.", "A Bader charge is not an oxidation state: in a salt it's usually smaller, and in an alloy it also counts how the atoms share the space.", "Our own script averages the atoms' charges, and gives any maximum of the density on a bond between two like atoms of a non-metal or metalloid to those atoms.", "The values leave out spin–orbit coupling.", "The remaining notes are on the crystal's structure and ground state.", "In our tests on oxides, the gap in r²SCAN with a U missed measured ones by 0.5 eV on average, and was about as often too wide as too narrow.", "r²SCAN+U can choose the wrong magnetic order, or give one to a crystal that really has none."], "values": {"mean_charges_e": {"Fe": 1.96, "Sn": 2.75, "P": 3.9, "O": -1.5}, "charges_of_unlike_sites_e": {"Fe1": 1.58, "Fe2": 2.06, "Fe3": 2.05, "Fe4": 2.04, "Fe5": 2.05}, "mean_basin_volumes_Å3": {"Fe": 8.4, "Sn": 9.4, "P": 2.8, "O": 15.2}}, "structure": {"cell": {"a": 8.611, "c": 20.497}, "sites": [["Fe", "3a", 0, 0, 0], ["Fe", "3a", 0, 0, 0.1395], ["Fe", "3a", 0, 0, 0.3479], ["Fe", "3a", 0, 0, 0.4948], ["Fe", "3a", 0, 0, 0.6421], ["Sn", "3a", 0, 0, 0.8535], ["P", "9b", 0.0055, 0.7081, 0.2438], ["P", "9b", 0.0365, 0.366, 0.4128], ["O", "9b", 0.0026, 0.2053, 0.809], ["O", "9b", 0.0104, 0.8273, 0.9212], ["O", "9b", 0.0157, 0.1768, 0.4225], ["O", "9b", 0.0152, 0.8106, 0.3051], ["O", "9b", 0.1391, 0.6746, 0.8494], ["O", "9b", 0.1453, 0.4647, 0.3534], ["O", "9b", 0.1608, 0.4843, 0.7377], ["O", "9b", 0.172, 0.6836, 0.2342]], "relaxed_in": "r²SCAN+U (U = 2.5 eV on Fe)", "starting_structure": "a calculated one from the Materials Project"}, "ground_state": {"method": "r²SCAN+U", "program": "our DFT code", "energy_above_hull_meV_per_atom": 30, "magnetic_order": "ferrimagnetic"}, "run_times": {"this_property": ["Our DFT code, r²SCAN+U single point with Bader charges (36 atoms, 108 k-points, spin-polarised): 4.8 min on 16 vCPUs (AMD EPYC)."]}}